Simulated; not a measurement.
{"formula": "Nb4SnC2Bi", "space_group": "P-6m2", "property": "optical response and colour of a metal", "method": {"name": "r²SCAN", "program": "dft", "known_error": "In our tests on 21 metals, its reflectance near 633 nm missed the measured one by 4 percentage points in the median, but by 19 to 28 in copper, TiN and AuAl₂, and in an earlier test by 38 in VN."}, "notes": ["The spectrum is that of independent particles, without local fields or spin–orbit coupling. The free electrons' damping isn't calculated, but taken as 0.1 eV. The transitions between bands are smeared by 0.1 eV, and their lifetimes, which would smooth peaks and dips, are left out.", "A reflectance is a flat surface's at normal incidence, and the colour is that of its mirror reflection in daylight. They and ε are means over polarisations. The film is free-standing and has that mean ε, and the sunlight is AM1.5G. The sphere is far smaller than the wavelength, and a value for a range is a mean over photon energy. The dip is the lowest clear local minimum from 390 to 750 nm, and its place is only rough.", "The lowest plasmon is taken as the first energy at which ε₁ rises through zero with an ε₂ under 2, or under 5 if that zero is sharp. The strongest peak of energy loss can lie far higher. Over 8 eV ε₁ often grazes zero, so the plasmon can be many eV wide, and another zero could have counted. Its energy hasn't been tested against measurement."], "values": {"unscreened_plasma_energy_of_free_electrons_eV": 4.98, "least_unscreened_plasma_energy_over_polarisations_eV": 3.89, "polarisation_of_plasmon_and_onset": "across c", "lowest_plasmon_eV": 18.49, "interband_onset_eV": null, "reflectance_percent": {"450 nm": 50, "550 nm": 54, "633 nm": 54, "650 nm": 57}, "permittivity_at_633_nm": {"ε1": -3.0, "ε2": 19}, "dip_in_reflectance": {"wavelength_nm": 410, "reflectance_percent": 44}, "interband_ε2": {"0.5 eV": 65, "0.75 eV": 39, "1 eV": 42, "1.25 eV": 34, "1.5 eV": 29, "2 eV": 18, "3 eV": 13, "5 eV": 13}, "plasmonic_quality_−ε1/ε2_at_633_nm": 0.15, "colour_CIELAB": {"L*": 78, "a*": -2, "b*": 4, "C*": 5}, "sunlight_absorbed_by_an_opaque_piece_percent": 40, "daylight_through_a_10_nm_film_percent": 24, "width_of_hyperbolic_range_eV": 0.0, "absorption_of_a_small_sphere_in_water_um2_per_um3": {"400 to 700 nm": 15, "700 to 1350 nm": 4.6}, "mean_interband_ε2_from_800_to_2500_nm": 39}, "structure": {"cell": {"a": 3.335, "c": 13.585}, "sites": [["Nb", "2g", 0, 0, 0.3285], ["Nb", "2h", "1/3", "2/3", 0.1672], ["Sn", "1a", 0, 0, 0], ["C", "2i", "2/3", "1/3", 0.2492], ["Bi", "1d", "1/3", "2/3", 0.5]], "relaxed_in": "r²SCAN", "starting_structure": "a calculated one from the Open Quantum Materials Database"}, "ground_state": {"method": "r²SCAN", "program": "dft", "energy_above_hull_meV_per_atom": 83, "magnetic_order": "none"}, "notes_on_the_results": {"notes": ["The free electrons' plasma energy is 4.98 eV (5.4 across c and 3.9 along c). The plasmon is given for light polarised across c, where the crystal conducts best. That polarisation's ε₁ first rises through zero at 1.98 eV, but with an ε₂ of 14 that is too damped to count as a plasmon. The lowest zero that is sharp, or has little loss, is the plasmon at 18.49 eV.", "For light polarised across c, the ε₂ of the transitions between bands is already over 1 at 0.3 eV, the lowest energy that is looked at, so no onset is given. A clear window, in which it stays under 1 just above the plasmon, is looked for only where the plasmon lies under 5 eV.", "At 633 nm, by axis, ε is −0.96 + 14i across c and −6.9 + 29i along c. Depending on the polarisation, it reflects 49% across c and 64% along c, a contrast of 15 points.", "Between 0.5 and 5 eV, a small sphere of it in water absorbs with its most prominent peak at 2.92 eV, where its cross-section for each volume is 22 μm² per μm³ and ε is −1.7 + 11i for the polarisation that absorbs most. By 5 eV that cross-section has risen further, to 39. The sphere's plasmon needs ε₁ near −3.5 and a small ε₂.", "From 4.13 eV to 5.35 eV, ε₁ is negative for one polarisation and positive for another, and that is the widest of several such stretches. But to count as hyperbolic it has to be larger in size than ε₂ in both, and no such range is 0.05 eV wide. Within that stretch it comes nearest at 4.52 eV, where ε is −1.2 + 12i across c and 3.6 + 11i along c."]}, "run_times": {"this_property": ["r²SCAN single point with independent-particle optics (8 atoms, 676 k-points, 106 bands, k·p interpolation between the k-points): 99 s on 4 vCPUs (Intel Xeon)."]}}